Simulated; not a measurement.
{"formula": "AgSbF6", "space_group": "Ia-3", "property": "infrared spectrum", "method": {"name": "r²SCAN, from the harmonic vibrations at Γ and the Born charges", "program": "dft", "known_error": "In our tests of r²SCAN on 200 measured infrared and Raman lines of 41 crystals, half of the frequencies were within 1.6% and nine in ten within 7%, soft ones worst, but no intensity was compared with a measurement."}, "notes": ["By symmetry, the optical modes are 3Ag + 3Eg + 9Tg, seen in Raman spectra alone; 14Tu, seen in infrared spectra alone; and 5Au + 5Eu, seen in neither.", "Only a few kinds of bond are examined in naming a mode's motion, so it may also stretch others.", "The lines are at their harmonic, transverse frequencies, and a negative one is imaginary. Stability away from Γ wasn't calculated. Intensities are areas, averaged over directions and for a mole of the formula as it's written. A relative one has the largest as 100, and is null where symmetry forbids the line. Only the main shares of the kinetic energy are given.", "The values leave out spin–orbit coupling.", "The remaining notes are on the crystal's structure and ground state.", "r²SCAN puts Cu's and Ag's filled d levels too high, so such a compound's gap is typically 1 to 2 eV too narrow, and can close.", "With spin–orbit coupling a gap in r²SCAN is usually too narrow, so it needn't be nearer the real one than the gap without."], "caution": "Some of these results are doubtful; see the notes after them.", "values": {"infrared_active_lines": 14, "strongest_line_cm-1": 625, "its_intensity_km_per_mol": 845, "total_intensity_km_per_mol": 1421, "highest_polar_longitudinal_frequency_cm-1": 674, "lines": [{"frequency_cm-1": -17, "symmetry": "Tu", "relative_intensity": 2, "raman_active": false, "kinetic_energy": "Ag 64%, Sb 18%, F 18%"}, {"frequency_cm-1": 30, "symmetry": "Au", "relative_intensity": null, "raman_active": false, "kinetic_energy": "Ag 98%"}, {"frequency_cm-1": 49, "symmetry": "Eu", "relative_intensity": null, "raman_active": false, "kinetic_energy": "Ag 53%, Sb 29%, F 18%"}, {"frequency_cm-1": 57, "symmetry": "Tu", "relative_intensity": 0, "raman_active": false, "kinetic_energy": "Sb 37%, Ag 35%, F 28%", "motion": "shifts SbF₆ groups"}, {"frequency_cm-1": 68, "symmetry": "Tu", "relative_intensity": 0, "raman_active": false, "kinetic_energy": "Ag 49%, F 27%, Sb 24%"}, {"frequency_cm-1": 83, "symmetry": "Au", "relative_intensity": null, "raman_active": false, "kinetic_energy": "Sb 53%, F 47%", "motion": "shifts SbF₆ groups"}, {"frequency_cm-1": 84, "symmetry": "Tg", "relative_intensity": null, "raman_active": true, "kinetic_energy": "F 100%", "motion": "turns SbF₆ groups"}, {"frequency_cm-1": 85, "symmetry": "Tg", "relative_intensity": null, "raman_active": true, "kinetic_energy": "F 100%", "motion": "turns SbF₆ groups"}, {"frequency_cm-1": 93, "symmetry": "Tu", "relative_intensity": 8, "raman_active": false, "kinetic_energy": "Ag 69%, F 19%"}, {"frequency_cm-1": 96, "symmetry": "Eg", "relative_intensity": null, "raman_active": true, "kinetic_energy": "F 100%", "motion": "turns SbF₆ groups"}, {"frequency_cm-1": 108, "symmetry": "Tg", "relative_intensity": null, "raman_active": true, "kinetic_energy": "F 100%", "motion": "turns SbF₆ groups"}, {"frequency_cm-1": 109, "symmetry": "Ag", "relative_intensity": null, "raman_active": true, "kinetic_energy": "F 100%", "motion": "turns SbF₆ groups"}, {"frequency_cm-1": 117, "symmetry": "Tu", "relative_intensity": 4, "raman_active": false, "kinetic_energy": "Ag 44%, F 32%, Sb 24%"}, {"frequency_cm-1": 123, "symmetry": "Eu", "relative_intensity": null, "raman_active": false, "kinetic_energy": "Ag 43%, F 30%, Sb 27%"}, {"frequency_cm-1": 168, "symmetry": "Tu", "relative_intensity": 0, "raman_active": false, "kinetic_energy": "F 97%", "motion": "bends SbF₆ groups"}, {"frequency_cm-1": 185, "symmetry": "Tu", "relative_intensity": 0, "raman_active": false, "kinetic_energy": "F 98%", "motion": "bends SbF₆ groups"}, {"frequency_cm-1": 192, "symmetry": "Au", "relative_intensity": null, "raman_active": false, "kinetic_energy": "F 99%", "motion": "bends SbF₆ groups"}, {"frequency_cm-1": 193, "symmetry": "Tu", "relative_intensity": 0, "raman_active": false, "kinetic_energy": "F 97%", "motion": "bends SbF₆ groups"}, {"frequency_cm-1": 196, "symmetry": "Eu", "relative_intensity": null, "raman_active": false, "kinetic_energy": "F 98%", "motion": "bends SbF₆ groups"}, {"frequency_cm-1": 246, "symmetry": "Tu", "relative_intensity": 22, "raman_active": false, "kinetic_energy": "F 69%, Sb 31%", "motion": "bends SbF₆ groups"}, {"frequency_cm-1": 248, "symmetry": "Tg", "relative_intensity": null, "raman_active": true, "kinetic_energy": "F 100%", "motion": "bends SbF₆ groups"}, {"frequency_cm-1": 260, "symmetry": "Tu", "relative_intensity": 14, "raman_active": false, "kinetic_energy": "F 69%, Sb 30%", "motion": "bends SbF₆ groups"}, {"frequency_cm-1": 269, "symmetry": "Tg", "relative_intensity": null, "raman_active": true, "kinetic_energy": "F 100%", "motion": "bends SbF₆ groups"}, {"frequency_cm-1": 274, "symmetry": "Ag", "relative_intensity": null, "raman_active": true, "kinetic_energy": "F 100%", "motion": "bends SbF₆ groups"}, {"frequency_cm-1": 275, "symmetry": "Tg", "relative_intensity": null, "raman_active": true, "kinetic_energy": "F 100%", "motion": "bends SbF₆ groups"}, {"frequency_cm-1": 286, "symmetry": "Eg", "relative_intensity": null, "raman_active": true, "kinetic_energy": "F 100%", "motion": "bends SbF₆ groups"}, {"frequency_cm-1": 289, "symmetry": "Eu", "relative_intensity": null, "raman_active": false, "kinetic_energy": "F 78%, Sb 21%", "motion": "bends SbF₆ groups"}, {"frequency_cm-1": 296, "symmetry": "Tu", "relative_intensity": 3, "raman_active": false, "kinetic_energy": "F 75%, Sb 22%", "motion": "bends SbF₆ groups"}, {"frequency_cm-1": 298, "symmetry": "Au", "relative_intensity": null, "raman_active": false, "kinetic_energy": "F 77%, Sb 22%", "motion": "bends SbF₆ groups"}, {"frequency_cm-1": 537, "symmetry": "Tg", "relative_intensity": null, "raman_active": true, "kinetic_energy": "F 100%", "motion": "stretches Sb–F antisymmetrically"}, {"frequency_cm-1": 543, "symmetry": "Eg", "relative_intensity": null, "raman_active": true, "kinetic_energy": "F 100%", "motion": "stretches Sb–F antisymmetrically"}, {"frequency_cm-1": 580, "symmetry": "Tg", "relative_intensity": null, "raman_active": true, "kinetic_energy": "F 100%", "motion": "stretches Sb–F antisymmetrically"}, {"frequency_cm-1": 611, "symmetry": "Tg", "relative_intensity": null, "raman_active": true, "kinetic_energy": "F 100%", "motion": "stretches Sb–F symmetrically"}, {"frequency_cm-1": 614, "symmetry": "Tu", "relative_intensity": 6, "raman_active": false, "kinetic_energy": "F 80%, Sb 20%", "motion": "stretches Sb–F antisymmetrically"}, {"frequency_cm-1": 616, "symmetry": "Ag", "relative_intensity": null, "raman_active": true, "kinetic_energy": "F 100%", "motion": "stretches Sb–F symmetrically"}, {"frequency_cm-1": 625, "symmetry": "Tu", "relative_intensity": 100, "raman_active": false, "kinetic_energy": "F 79%, Sb 21%", "motion": "stretches Sb–F antisymmetrically"}, {"frequency_cm-1": 633, "symmetry": "Au", "relative_intensity": null, "raman_active": false, "kinetic_energy": "F 77%, Sb 23%", "motion": "stretches Sb–F antisymmetrically"}, {"frequency_cm-1": 638, "symmetry": "Eu", "relative_intensity": null, "raman_active": false, "kinetic_energy": "F 77%, Sb 23%", "motion": "stretches Sb–F antisymmetrically"}, {"frequency_cm-1": 638, "symmetry": "Tu", "relative_intensity": 7, "raman_active": false, "kinetic_energy": "F 77%, Sb 23%", "motion": "stretches Sb–F antisymmetrically"}]}, "structure": {"cell": {"a": 9.72}, "sites": [["Ag", "8a", 0, 0, 0], ["Sb", "8b", 0.25, 0.25, 0.25], ["F", "48e", 0.1039, 0.1361, 0.3118]], "relaxed_in": "r²SCAN", "starting_structure": "a measured one from the Crystallography Open Database"}, "ground_state": {"method": "r²SCAN", "program": "dft", "energy_above_hull_meV_per_atom": 0, "magnetic_order": "none"}, "notes_on_the_results": {"notes": ["The Born charges, as means over directions and each element's atoms, are 1.41 for Ag, 4.23 for Sb and −0.94 for F. A line's dipole needn't follow from the mean Born charges, since their principal values run from −1.45 to −0.67 for F.", "The lowest vibration at Γ, at 17i cm⁻¹, is too near zero to tell whether the crystal would distort.", "The remaining notes are on the crystal's structure and ground state.", "Learned potentials relaxed some other structures of this formula and put them higher, and DFT didn't calculate them, so one may still be lower.", "The ground state's band edges weren't searched for again with spin–orbit coupling, so its gap with that may be too wide."]}, "run_times": {"this_property": ["r²SCAN DFPT Γ-point phonons, permittivity and Born charges with their ground state (32 atoms, 32 k-points, further k-points of its own for the field's response): 2.2 min on 16 vCPUs (AMD EPYC)."]}}